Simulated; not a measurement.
{"formula": "CaMgPd5P2", "space_group": "P4/mmm", "property": "electric field gradients and quadrupole couplings", "method": {"name": "r²SCAN", "program": "dft", "known_error": "In our tests on 74 crystals, 83 quadrupole couplings of various elements lay typically 10% from the measured ones, and within 25% four times in five, though small ones can be far off."}, "notes": ["The gradients are for atoms at rest. Vzz is the tensor's principal value of largest size. A coupling is the size of eQVzz/h, for the isotope's tabulated quadrupole moment Q (Stone, IAEA, INDC(NDS)-0833, 2021). A site's number counts its element's sites in the structure's order."], "caution": "Some of these results are doubtful; see the notes after them.", "structure": {"cell": {"a": 4.08, "c": 8.522}, "sites": [["Ca", "1a", 0, 0, 0], ["Mg", "1b", 0, 0, 0.5], ["Pd", "1d", 0.5, 0.5, 0.5], ["Pd", "4i", 0, 0.5, 0.2735], ["P", "2h", 0.5, 0.5, 0.1277]], "relaxed_in": "r²SCAN", "starting_structure": "a guess, made by putting other elements into another crystal's structure, and relaxing or resizing it with learned potentials"}, "values": {"sites": {"Ca": {"Vzz_1e21_V_per_m2": -1.57, "asymmetry": 0.0, "isotope": "43Ca", "quadrupole_coupling_size_MHz": 1.55, "highest_NQR_line_MHz": 0.331}, "Mg": {"Vzz_1e21_V_per_m2": 0.12, "asymmetry": 0.0, "Vzz_axis": "along c", "isotope": "25Mg", "quadrupole_coupling_size_MHz": 0.597, "highest_NQR_line_MHz": 0.179}, "Pd1": {"Vzz_1e21_V_per_m2": null}, "Pd2": {"Vzz_1e21_V_per_m2": null}, "P": {"Vzz_1e21_V_per_m2": 5.16, "asymmetry": 0.0}}}, "ground_state": {"method": "r²SCAN", "program": "dft", "energy_above_hull_meV_per_atom": 0, "magnetic_order": "none"}, "notes_on_the_results": {"notes": ["In 10²¹ V/m², Vzz comes out as −0.65 (asymmetry 0.00) at Pd1 and −2.56 (asymmetry 0.46) at Pd2. That isn't given as a value, since it's what is left of large parts that cancel, on which our codes have disagreed.", "At Ca and P, a coarser mesh of k-points may change the gradient by up to a quarter, or by 0.04 × 10²¹ V/m² where it is small."]}, "run_times": {"this_property": ["r²SCAN single point with electric field gradients (9 atoms, 2,744 k-points): 14 s on 16 vCPUs (AMD EPYC).", "r²SCAN single point with electric field gradients (9 atoms, 1,280 k-points): 28 s on 4 vCPUs (AMD EPYC).", "Together these used 5.6 vCPU-minutes."]}}